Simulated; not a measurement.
{"formula": "Mg2CuIn2", "space_group": "Ibam", "property": "orbital make-up of the electronic states", "method": {"name": "r²SCAN, with Löwdin's projections of the states", "program": "our DFT code", "known_error": "In our tests on 61 crystals, our DFT code and VASP agreed within 0.05 eV on a centre and 1 point on a share nine times in ten, but another choice of orbitals often changes a share by 10 to 60% of itself, and typically moves a centre by 0.1 eV, or by 0.3 for an early metal's d and 0.7 for a metal's p."}, "notes": ["Our DFT code projects the states on free atoms' orbitals, made orthogonal by Löwdin's method, and our own script averages over energy, so counts and shares are approximate.", "A shell's centre is the mean energy of the middle 80% of its filled states, over all its element's atoms, and its marks are the means around their 10% and 90% points. Its count includes its share of the bonds, so a formally empty shell has one too.", "Energies are from the Fermi level, and states are counted down to −12 eV, or −17 for In 5s and In 5p. A shell may have gaps between its marks, so its centre is a mean and needn't be a level. Weight in a distant band can pull a mark far out, and the centre too.", "Densities of states are of both spins, and are converged to about 5%, except beside narrow peaks and in dips. Those at the Fermi level are averaged over about 0.1 eV, so beside a steep edge they take in its tail.", "The rest of the states lies in shells that aren't named, such as most elements' outer s, or in no orbital, as between the atoms. Most metals' empty p shells aren't projected on, so their neighbours' counts and shares take in part of that weight.", "These states are calculated without spin–orbit coupling, which would split In 5p."], "structure": {"cell": {"a": 6.258, "b": 12.204, "c": 5.514}, "sites": [["Mg", "8j", 0.1685, 0.4115, 0], ["Cu", "4a", 0, 0, 0.25], ["In", "8j", 0.1766, 0.169, 0]], "relaxed_in": "r²SCAN", "starting_structure": "a calculated one from the Alexandria database"}, "values": {"filled_shells": {"Cu 3d": {"electrons_per_atom": 9.8, "centre_eV": -3.53, "lower_mark_eV": -4.2, "upper_mark_eV": -2.8}, "In 5s": {"electrons_per_atom": 1.5, "centre_eV": -5.12, "lower_mark_eV": -8.1, "upper_mark_eV": -1.2}, "In 5p": {"electrons_per_atom": 2.6, "centre_eV": -2.85, "lower_mark_eV": -6.6, "upper_mark_eV": -0.5}}, "states_at_the_fermi_level_per_eV_per_atom": 0.39, "mean_states_per_eV_per_atom_in_ranges_from_the_fermi_level": {"−1.5 to 0 eV": 0.4, "−0.3 to 0 eV": 0.38, "0 to 0.3 eV": 0.38, "0 to 1.5 eV": 0.37}, "shares_at_the_fermi_level_percent": {"In 5p": 54, "In 5s": 13, "Cu 3d": 4, "the rest": 29}, "states_at_the_fermi_level_per_eV_per_atom_of_its_element": {"Cu 3d": 0.07, "In 5s": 0.13, "In 5p": 0.54}}, "ground_state": {"method": "r²SCAN", "program": "our DFT code", "energy_above_hull_meV_per_atom": 83, "magnetic_order": "none"}, "notes_on_the_results": {"notes": ["Within 1.5 eV of the Fermi level the density of states, per eV and atom and averaged over about 0.1 eV, is highest (0.44) at −0.75 eV. Within 1.5 eV of the Fermi level it is lowest (0.34) at +0.70 eV."]}, "run_times": {"this_property": ["Our DFT code, r²SCAN single point with density of states (10 atoms, 7×7×7 k-mesh, 13×13×13 k-mesh for the density of states): 32 s on 16 vCPUs (AMD EPYC)."]}}